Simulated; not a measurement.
{"formula": "La4Rh3", "space_group": "I-43d", "property": "dilute substitutional solute", "of": {"solute": "Si"}, "method": {"name": "r²SCAN supercell, relaxed in a fixed cell and corrected for its strain", "program": "dft", "known_error": "In pure non-magnetic metals, plain r²SCAN missed 22 measured heats of solution by 0.13 eV on average and up to 0.5, 32 changes of volume by 0.6 Å³ and up to 3.8, with transition metals' the worst, and 18 bindings with a vacancy by 0.07 eV and up to 0.2, and all three heats at saturation were 0.3 to 0.7 eV too high; no compound was checked."}, "notes": ["One atom of Si took the place of one of Rh or La in a supercell of 56 atoms that repeats every 12.7 Å, and the atoms were relaxed in the fixed cell. Each of two unlike sites was calculated."], "structure": {"cell": {"a": 8.989}, "sites": [["La", "16c", 0.0535, 0.0535, 0.0535], ["Rh", "12a", 0.375, 0, 0.25]], "relaxed_in": "r²SCAN", "starting_structure": "a measured one from the Crystallography Open Database"}, "values": {"replaces": "Rh", "heat_of_solution_from_its_element_eV": -1.1, "chemical_potential_of_the_replaced_atom_for_that_heat_from_its_element_eV": -1.44, "heat_of_solution_at_saturation_eV": 0.46, "change_of_volume_Å3_per_solute_atom": 6.7}, "ground_state": {"method": "r²SCAN", "program": "dft", "energy_above_hull_meV_per_atom": 0, "magnetic_order": "none"}, "notes_on_the_results": {"notes": ["Its heat of solution on Rh is −1.10 eV, counted from Si (space group Fd-3m), so dissolving it gives off heat. That is for the growth of the host that favours the solute most, with a chemical potential, counted from the element at 0 K, of −1.44 eV for Rh, in equilibrium with solid La₅Rh₃ from Alexandria. The heat would be 0.45 eV on La, in the growth that favours each. So those differences needn't be site preferences. The Si prefers the site of Rh to that of La by 1.62 eV where the host is grown poorest in Rh, and the site of Rh to that of La by 1.45 eV where it is poorest in La. At saturation the heat on Rh is 0.46 eV, with chemical potentials, counted from the elements at 0 K, of −1.52 eV for Si and −1.40 eV for Rh, in equilibrium with solid LaRhSi from the Materials Project and solid La₅RhSi₂ (structure by analogy). That heat depends on how stable solid La₅RhSi₂ really is, for which only a predicted structure was used. The higher the heat at saturation, the less dissolves.", "With the Si on Rh, relaxing moves the nearest atoms: 4 La by 0.16 Å outwards. The Si stays on the site, and as nearest neighbours has 8 La at 3.00 to 3.36 Å. By the cell's stress and the host's bulk modulus, each atom of Si would swell the crystal by 6.7 Å³, or 26% of a mean atom's volume. This state has no moments, and no run started with one on the solute.", "On La the Si would change the volume by −12.8 Å³, ends 0.95 Å off the site, and has 3 Rh at 2.36 Å.", "No site between the atoms was calculated. Each cell was relaxed again after the Si had been pushed 0.3 Å off its place, so that no symmetry could hold it. That gained no more than 0.02 eV. A lower form may still have been missed. Zero-point motion and the entropy of vibrations are left out."]}, "run_times": {"this_property": ["Choice of a supercell: 3 s on 16 vCPUs (AMD EPYC).", "r²SCAN single point, 3 runs (14 atoms, 500 k-points): 41 to 45 s each on 4 vCPUs (AMD EPYC), summing to 2.1 min.", "r²SCAN single point, 4 runs (56 atoms): from 65 s (16 k-points, spin-polarised) to 3.1 min (5×5×5 k-mesh) on 16 vCPUs (AMD EPYC), summing to 8.0 min.", "r²SCAN relaxation in a fixed cell, 6 runs (56 atoms, 16 k-points): from 42 s (4 steps) to 2.0 min (6 steps) on 16 vCPUs (AMD EPYC), summing to 8.2 min.", "Together these used 4.5 vCPU-hours.", "Its runs, timed or not, include those on the perfect crystal, but not any shared ones behind its elements' energies and its competing phases."]}}